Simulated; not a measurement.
{"formula": "RuO3", "space_group": "P6_322", "property": "Bader charges", "method": {"name": "r²SCAN, with Bader's analysis of the density", "program": "our DFT code", "known_error": "In our tests on over 100 crystals, our DFT code's and VASP's mean charges of an element differed by 0.01 e in the median, and by about 0.3 e at most, in perchlorates, where our DFT code's match a calculation with all the electrons."}, "notes": ["A Bader charge is not an oxidation state: in a salt it's usually smaller, and in an alloy it also counts how the atoms share the space.", "Our own script averages the atoms' charges, and gives any maximum of the density on a bond between two like atoms of a non-metal or metalloid to those atoms.", "Electrons between the atoms, as in an electride, count as an atom's unless the density has a maximum there."], "values": {"mean_charges_e": {"Ru": 2.26, "O": -0.75}, "mean_basin_volumes_Å3": {"Ru": 9.1, "O": 10.9}}, "structure": {"cell": {"a": 4.721, "c": 4.34}, "sites": [["Ru", "2c", "1/3", "2/3", 0.25], ["O", "6g", 0.35, 0, 0]], "relaxed_in": "r²SCAN", "starting_structure": "a calculated one from the Alexandria database"}, "ground_state": {"method": "r²SCAN", "program": "our DFT code", "energy_above_hull_meV_per_atom": 79, "magnetic_order": "none"}, "run_times": {"this_property": ["Our DFT code, r²SCAN single point with Bader charges (8 atoms, 1,452 k-points): 13 s on 4 vCPUs (AMD EPYC)."]}}